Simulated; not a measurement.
{"formula": "Mg8Pd2Sn", "space_group": "Imm2", "property": "relaxed structure and formation energy", "method": {"name": "r²SCAN", "program": "dft", "known_error": "On alloys and other crystals with few anions or none in our tests, it missed measured formation enthalpies by 0.05 eV per atom and volumes by 1.5% on average. Its competing phases and elements may have used any of our builds. Put on one zero, their energies agreed within 0.13 meV per atom in nine of ten, but about one magnetic run in fifty ended in another state."}, "notes": ["A learned potential took the relaxation's first steps, and DFT finished it. No distortion of lower symmetry was looked for, except any that an order of spins or orbitals brings, so the crystal may be unstable against one.", "The values with spin–orbit coupling rest on a further run, with no atom moved. All the others leave it out.", "The hull is built from a list of measured and predicted phases of these elements, in the same method. Most of those were relaxed by a learned potential and then loosely by DFT, which in a few left the potential's cell as it was.", "In our tests the cohesive energies of 22 transition metals missed by 0.4 eV per atom on average, and a compound carries its elements' errors in proportion.", "The states at the Fermi level are averaged over about 0.1 eV.", "A label such as Mg1 counts that element's sites, in the structure's order.", "The formation energy is relative to hcp Mg, fcc Pd (ferromagnetic in r²SCAN, unlike the real metal; the moments lower that metal by about 10 meV per Pd atom) and grey Sn.", "Our list of phases has no other structure of this formula, so none was compared.", "r²SCAN puts grey tin, the reference for Sn, about 0.1 eV per atom too far below white tin, the metal (against the real difference in Mehl et al., arXiv:2010.07168). So a metal's formation energy can be about 0.1 eV too high for each Sn atom, as our fit to measured intermetallics also finds, with a wide scatter. That changes its energy above the hull only where elemental Sn is a competing phase."], "values": {"formation_energy_eV_per_atom": -0.316, "energy_above_hull_meV_per_atom": 60, "cohesive_energy_eV_per_atom": 2.6, "band_gap_eV": 0.0, "states_at_fermi_level_per_eV_per_atom": 0.29, "unenhanced_sommerfeld_coefficient_mJ_per_K2_per_mol_of_atoms": 0.69, "density_g_per_cm3": 3.95, "volume_Å3_per_atom": 20.08, "magnetic_order": "none", "formation_energy_with_spin_orbit_eV_per_atom": -0.315, "band_gap_with_spin_orbit_eV": 0.0, "states_at_fermi_level_with_spin_orbit_per_eV_per_atom": 0.29, "dimensions_of_bonding": 3, "is_polar": true, "nearest_neighbours_Å": {"Mg–Pd": 2.7, "Mg–Sn": 2.87}, "neighbours": {"Mg1": "1 Sn at 2.87 Å, 10 Mg (6 at 2.99 to 3.20 and 4 at 3.58 Å) and 4 Pd at 3.27 Å", "Mg2": "2 Pd at 2.70 Å (116° apart), 8 Mg (2 at 2.99, 2 at 3.19 and 4 at 3.29 Å) and 2 Sn at 3.04 Å [distorted cuboctahedron]", "Mg3": "3 Pd (2 at 2.84 and 1 at 2.99 Å), 9 Mg at 2.93 to 3.43 Å and 1 Sn at 2.94 Å", "Mg4": "3 Pd (2 at 2.73 and 1 at 2.79 Å) and 7 Mg at 2.93 to 3.19 Å", "Mg5": "1 Pd at 2.73 Å, 2 Sn at 2.94 Å and 10 Mg at 2.94 to 3.58 Å", "Pd": "10 Mg at 2.70 to 3.27 Å", "Sn": "9 Mg (1 at 2.87, 6 at 2.94 and 2 at 3.04 Å) [2 more Mg at 3.59 Å]"}, "lowest_mixture_of_other_formulas": [{"formula": "Mg5Pd2", "space_group": "P6_3/mmc", "share_of_atoms": 0.374, "formation_energy_eV_per_atom": -0.468, "structure_is_from": "the Materials Project"}, {"formula": "Mg26Pd7", "space_group": "Fm-3", "share_of_atoms": 0.353, "formation_energy_eV_per_atom": -0.366, "structure_is_by_analogy": true}, {"formula": "Mg2Sn", "space_group": "Fm-3m", "share_of_atoms": 0.273, "formation_energy_eV_per_atom": -0.26, "structure_is_from": "the Materials Project"}], "energy_above_that_mixture_meV_per_atom": 60}, "structure": {"cell": {"a": 4.587, "b": 14.167, "c": 6.799}, "sites": [["Mg", "2a", 0, 0, 0], ["Mg", "2b", 0, 0.5, 0.2171], ["Mg", "4d", 0, 0.166, 0.6813], ["Mg", "4d", 0, 0.2083, 0.1215], ["Mg", "4d", 0, 0.3805, 0.8194], ["Pd", "4d", 0, 0.3388, 0.4281], ["Sn", "2a", 0, 0, 0.4228]], "relaxed_in": "r²SCAN", "before_relaxation": {"source": "a calculated one from the Alexandria database", "space_group": "Imm2", "cell": {"a": 4.65, "b": 14.283, "c": 6.788}, "sites": [["Mg", "2a", 0, 0, 0], ["Mg", "2b", 0, 0.5, 0.2198], ["Mg", "4d", 0, 0.1676, 0.6826], ["Mg", "4d", 0, 0.2084, 0.1243], ["Mg", "4d", 0, 0.3815, 0.8203], ["Pd", "4d", 0, 0.3392, 0.4297], ["Sn", "2a", 0, 0, 0.4268]]}}, "notes_on_the_results": {"notes": ["The relaxed crystal is itself among the listed phases, one from Alexandria.", "No moments survive from a start with parallel spins."]}, "run_times": {"relaxation_and_ground_state": ["The learned potential PET-MAD, first guess at the structure, which DFT may not use (11 atoms): 12 s on 4 vCPUs (Intel Xeon).", "r²SCAN single point, 4 runs (11 atoms): from 18 s (144 k-points, light settings) to 55 s (432 k-points) on 4 vCPUs (AMD EPYC), summing to 2.2 min.", "r²SCAN relaxation, 2 runs (11 atoms, 5 steps): 10 s (200 k-points) and 23 s (432 k-points) on 16 vCPUs (AMD EPYC).", "r²SCAN single point with band energies (11 atoms, 192 k-points, bands at 175 k-points): 18 s on 16 vCPUs (AMD EPYC).", "r²SCAN single point with density of states (11 atoms, 135 k-points, 1,080-point k-mesh for the density of states): 16 s on 16 vCPUs (AMD EPYC).", "r²SCAN+SOC single point with density of states (11 atoms, 135 k-points, 1,080-point k-mesh for the density of states): 52 s on 16 vCPUs (AMD EPYC).", "Together these used 41 vCPU-minutes."]}}